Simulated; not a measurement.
{"formula": "Nb4VIr5", "space_group": "P4/mmm", "property": "relaxed structure and formation energy", "method": {"name": "r²SCAN", "program": "dft", "known_error": "On magnetic metals in our tests, it missed measured formation enthalpies by 0.08 eV per atom and volumes by 2% on average. Its competing phases and elements may have used any of our builds. Put on one zero, their energies agreed within 0.13 meV per atom in nine of ten, but about one magnetic run in fifty ended in another state."}, "notes": ["A learned potential took the relaxation's first steps, and DFT finished it. No distortion of lower symmetry was looked for, except any that an order of spins or orbitals brings, so the crystal may be unstable against one.", "The values with spin–orbit coupling rest on a further run, with no atom moved and the spins started along c. All the others leave it out.", "The hull is built from a list of measured and predicted phases of these elements, in the same method. Most of those were relaxed by a learned potential and then loosely by DFT, which in a few left the potential's cell as it was.", "In our tests the cohesive energies of 22 transition metals missed by 0.4 eV per atom on average, and a compound carries its elements' errors in proportion.", "The states at the Fermi level are averaged over about 0.1 eV.", "A label such as Nb1 counts that element's sites, in the structure's order.", "The formation energy is relative to bcc Nb, bcc V and fcc Ir.", "Our list of phases has no other structure of this formula, so none was compared.", "r²SCAN can give a metal moments that are too large, or that the real one lacks, and can choose the wrong order."], "caution": "Some of these results are doubtful; see the notes after them.", "structure": {"cell": {"a": 2.846, "c": 19.028}, "sites": [["Nb", "2g", 0, 0, 0.1938], ["Nb", "2g", 0, 0, 0.3977], ["V", "1a", 0, 0, 0], ["Ir", "1d", 0.5, 0.5, 0.5], ["Ir", "2h", 0.5, 0.5, 0.0873], ["Ir", "2h", 0.5, 0.5, 0.2958]], "relaxed_in": "r²SCAN", "before_relaxation": {"source": "a calculated one from the Alexandria database", "space_group": "P4/mmm", "cell": {"a": 2.864, "c": 19.154}, "sites": [["Nb", "2g", 0, 0, 0.1938], ["Nb", "2g", 0, 0, 0.3978], ["V", "1a", 0, 0, 0], ["Ir", "1d", 0.5, 0.5, 0.5], ["Ir", "2h", 0.5, 0.5, 0.0871], ["Ir", "2h", 0.5, 0.5, 0.2954]]}}, "values": {"formation_energy_eV_per_atom": -0.591, "energy_above_hull_meV_per_atom": 8, "cohesive_energy_eV_per_atom": 7.19, "band_gap_eV": 0.0, "states_at_fermi_level_per_eV_per_atom": 0.72, "unenhanced_sommerfeld_coefficient_mJ_per_K2_per_mol_of_atoms": 1.7, "density_g_per_cm3": 14.91, "volume_Å3_per_atom": 15.41, "magnetic_order": "antiferromagnetic", "kind_of_order_is_decided_in_this_method": false, "net_moment_μB_per_formula_unit": 0.0, "formation_energy_with_spin_orbit_eV_per_atom": -0.588, "band_gap_with_spin_orbit_eV": 0.0, "states_at_fermi_level_with_spin_orbit_per_eV_per_atom": 0.74, "dimensions_of_bonding": 3, "is_polar": false, "nearest_neighbours_Å": {"V–Ir": 2.61, "Nb–Ir": 2.79}, "neighbours": {"Nb1": "8 Ir (4 at 2.80 and 4 at 2.86 Å) and 4 Nb at 2.85 Å [cuboctahedron]", "Nb2": "8 Ir (4 at 2.79 and 4 at 2.80 Å) and 4 Nb at 2.85 Å [cuboctahedron]", "V": "8 Ir at 2.61 Å and 4 V at 2.85 Å [cuboctahedron]", "Ir1": "8 Nb at 2.80 Å and 4 Ir at 2.85 Å [cuboctahedron]", "Ir2": "4 V at 2.61 Å, 4 Ir at 2.85 Å and 4 Nb at 2.86 Å [cuboctahedron]", "Ir3": "8 Nb (4 at 2.79 and 4 at 2.80 Å) and 4 Ir at 2.85 Å [cuboctahedron]"}, "shortest_distances_of_other_pairs_Å": {"Nb–V": 3.69}, "lowest_mixture_of_other_formulas": [{"formula": "NbIr", "space_group": "Cmcm", "share_of_atoms": 0.733, "formation_energy_eV_per_atom": -0.59}, {"formula": "V3Ir", "space_group": "Pm-3n", "share_of_atoms": 0.133, "formation_energy_eV_per_atom": -0.563, "structure_is_from": "the Materials Project"}, {"formula": "NbIr3", "space_group": "P6_3/mmc", "share_of_atoms": 0.133, "formation_energy_eV_per_atom": -0.687, "structure_is_by_analogy": true}], "energy_above_that_mixture_meV_per_atom": 8}, "notes_on_the_results": {"notes": ["The NbIr₃ in the mixture lies 9 meV per atom below a measured form, which is in space group Pm-3m (COD 1538111).", "The magnetic order is undecided, since the lowest states are too close to rank with confidence.", "In its magnetic order, a distortion shifts atoms by up to 0.05 Å, which is averaged out in the structure that is given."]}, "run_times": {"relaxation_and_ground_state": ["The learned potential PET-OMat, first guess at the structure, which DFT may not use (10 atoms): 7 s on 4 vCPUs (Intel Xeon).", "r²SCAN single point, 9 runs (10 atoms): from 8 s (196 k-points, light settings) to 43 s (576 k-points, spin-polarised) on 4 vCPUs (AMD EPYC), summing to 3.0 min.", "r²SCAN single point, 9 runs (spin-polarised): from 15 s (20 atoms, 144 k-points, light settings) to 1.9 min (40 atoms, 144 k-points) on 16 vCPUs (AMD EPYC), summing to 6.4 min.", "r²SCAN relaxation, 4 runs (spin-polarised): from 16 s (10 atoms, 242 k-points, 5 steps) to 1.9 min (40 atoms, 66 k-points, 5 steps) on 16 vCPUs (AMD EPYC), summing to 3.4 min.", "r²SCAN single point (20 atoms, 98 k-points, spin-polarised, light settings): 2.5 min on 4 vCPUs (AMD EPYC).", "r²SCAN single point (20 atoms, 121 k-points, spin-polarised, light settings): 62 s on 16 vCPUs (AMD EPYC).", "r²SCAN single point with band energies (40 atoms, 144 k-points, bands at 108 k-points, spin-polarised): 3.8 min on 16 vCPUs (AMD EPYC).", "r²SCAN single point with density of states (40 atoms, 40 k-points, 320-point k-mesh for the density of states, spin-polarised): 2.1 min on 16 vCPUs (AMD EPYC).", "r²SCAN+SOC single point with density of states (40 atoms, 40 k-points, 320-point k-mesh for the density of states): 7.9 min on 16 vCPUs (AMD EPYC).", "Together these used 7.0 vCPU-hours."]}}